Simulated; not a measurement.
{"formula": "C15H13NO7S", "space_group": "P-1", "property": "orbital make-up of the electronic states", "method": {"name": "r²SCAN+rVV10, with Löwdin's projections of the states", "program": "our DFT code", "known_error": "In our tests on 61 crystals, our DFT code and VASP agreed within 0.05 eV on a centre and 1 point on a share nine times in ten, but another choice of orbitals often changes a share by 10 to 60% of itself, and typically moves a centre by 0.1 eV, or by 0.3 for an early metal's d and 0.7 for a metal's p."}, "notes": ["Our DFT code projects the states on free atoms' orbitals, made orthogonal by Löwdin's method, and our own script averages over energy, so counts and shares are approximate.", "A shell's centre is the mean energy of the middle 80% of its filled states, over all its element's atoms, and its marks are the means around their 10% and 90% points. Its count includes its share of the bonds, so a formally empty shell has one too.", "Energies are from the valence-band top, and states are counted down to −12 eV. A shell may have gaps between its marks, so its centre is a mean and needn't be a level. Weight in a distant band can pull a mark far out, and the centre too.", "The shares of the highest filled and the lowest empty state are means over any states that are degenerate with them. Those within 0.3 eV can differ, since a flatter band nearby can outweigh that state.", "The rest of the states lies in shells that aren't named, such as most elements' outer s, or in no orbital, as between the atoms.", "The remaining notes are on the crystal's structure and ground state.", "In a crystal of molecules, the gap in r²SCAN+rVV10 was typically 35 to 45% narrower than by G₀W₀ in our tests."], "caution": "Some of these results are doubtful; see the notes after them.", "values": {"filled_shells": {"C 2p": {"electrons_per_atom": 2.7, "centre_eV": -4.61, "lower_mark_eV": -9.1, "upper_mark_eV": -0.8}, "H 1s": {"electrons_per_atom": 0.7, "centre_eV": -5.1, "lower_mark_eV": -9.5, "upper_mark_eV": -2.2}, "O 2p": {"electrons_per_atom": 4.5, "centre_eV": -3.77, "lower_mark_eV": -7.9, "upper_mark_eV": -1.0}, "N 2p": {"electrons_per_atom": 1.9, "centre_eV": -7.76, "lower_mark_eV": -8.7, "upper_mark_eV": -6.4}, "S 3p": {"electrons_per_atom": 1.5, "centre_eV": -7.1, "lower_mark_eV": -10.1, "upper_mark_eV": -3.7}}, "shares_within_0.3_eV_of_the_valence_band_top_percent": {"C 2p": 70, "O 2p": 23, "H 1s": 5, "the rest": 2}, "shares_within_0.3_eV_of_the_conduction_band_bottom_percent": {"O 2p": 40, "C 2p": 40, "N 2p": 16, "the rest": 3}, "shares_of_the_highest_filled_state_percent": {"C 2p": 63, "O 2p": 31, "H 1s": 3, "the rest": 3}, "shares_of_the_lowest_empty_state_percent": {"C 2p": 44, "O 2p": 38, "N 2p": 14, "the rest": 4}}, "structure": {"cell": {"a": 8.338, "b": 9.175, "c": 10.134, "alpha": 83.66, "beta": 83.68, "gamma": 69.27}, "sites": [["C", "2i", 0.0438, 0.1942, 0.0614], ["C", "2i", 0.0463, 0.6216, 0.7669], ["C", "2i", 0.0623, 0.7441, 0.8275], ["C", "2i", 0.0796, 0.4389, 0.1811], ["C", "2i", 0.17, 0.2557, 0.0119], ["C", "2i", 0.1909, 0.3777, 0.0714], ["C", "2i", 0.2082, 0.204, 0.6391], ["C", "2i", 0.2063, 0.9747, 0.5285], ["C", "2i", 0.2448, 0.8814, 0.4205], ["C", "2i", 0.2511, 0.1078, 0.524], ["C", "2i", 0.3303, 0.609, 0.3936], ["C", "2i", 0.3209, 0.9353, 0.3042], ["C", "2i", 0.3384, 0.1502, 0.4089], ["C", "2i", 0.331, 0.4401, 0.0205], ["C", "2i", 0.3729, 0.0647, 0.2992], ["H", "2i", 0.0274, 0.1011, 0.0138], ["H", "2i", 0.0902, 0.5372, 0.2252], ["H", "2i", 0.133, 0.5727, 0.6828], ["H", "2i", 0.1151, 0.1816, 0.7175], ["H", "2i", 0.2539, 0.2081, 0.926], ["H", "2i", 0.3231, 0.5173, 0.4696], ["H", "2i", 0.2994, 0.5602, 0.0458], ["H", "2i", 0.3014, 0.5851, 0.2979], ["H", "2i", 0.3568, 0.4354, 0.9129], ["H", "2i", 0.3759, 0.252, 0.4064], ["H", "2i", 0.4357, 0.0971, 0.2073], ["H", "2i", 0.4584, 0.6173, 0.3853], ["H", "2i", 0.4506, 0.3686, 0.0651], ["O", "2i", 0.1144, 0.9337, 0.6389], ["O", "2i", 0.2035, 0.7519, 0.4382], ["O", "2i", 0.2267, 0.8095, 0.1615], ["O", "2i", 0.2705, 0.3039, 0.6477], ["O", "2i", 0.246, 0.9198, 0.8491], ["O", "2i", 0.3669, 0.7019, 0.7021], ["O", "2i", 0.4481, 0.8776, 0.0946], ["N", "2i", 0.3352, 0.8668, 0.1783], ["S", "2i", 0.2203, 0.8196, 0.7609]], "relaxed_in": "r²SCAN+rVV10", "starting_structure": "a measured one from the Crystallography Open Database"}, "ground_state": {"method": "r²SCAN+rVV10", "program": "our DFT code", "energy_above_hull_meV_per_atom": 371, "magnetic_order": "none"}, "notes_on_the_results": {"notes": ["What a shell has below the lowest energy that is counted, as in the 2s bands of N, O and F, is left out, so its count can be short. That limit may run through a band here, so the marks and centres of S 3p may depend on it.", "The remaining notes are on the crystal's structure and ground state.", "The crystal's relaxation moved far from the starting structure.", "Its volume ends 9% smaller than in the measured structure from which it began. The calculation leaves out thermal and zero-point expansion."]}, "run_times": {"this_property": ["Our DFT code, r²SCAN+rVV10 single point with density of states (74 atoms, 36 k-points, 294-point k-mesh for the density of states): 4.8 min on 16 vCPUs (Intel Xeon)."]}}